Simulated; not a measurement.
{"property": "core-level binding energies and their shifts (XPS)", "surface": "bare Mo(110)", "species": "SiMe3(OH) (hydroxytrimethylsilane), adsorbed whole. Its O is bonded to 1 Mo of the surface.", "structure_from": "r²SCAN+rVV10 in our DFT code relaxed it, after a search with a learned potential. It's the lowest structure found in which the adsorbate stays whole, and its reactions, which may lead lower, weren't searched for. In that functional it lies at -1.16 eV from the clean slab and the free adsorbate.", "series": ["Core levels after adsorption of trimethylsilyl compounds, Me3SiX, on bare Mo(110), changing the group X", "Core levels after adsorption of SiMe3(OH) on the close-packed faces of bare metals, changing the metal", "Core levels after adsorption of SiMe3(OH) on the metals, nitrides and oxides that meet in selective deposition, changing the surface"], "slab": "The slab was cut from the bulk crystal, with 4 atomic layers. The lowest 2 are held at the bulk's places. Here its cell has 64 Mo, Si, 3 C, 10 H and O in all, on 1.12 nm², which makes 0.89 of the added species per nm².", "definition": "A binding energy is the energy that takes one electron out of that atom's core shell, with the other electrons relaxed and the nuclei held, as in the main line of an X-ray photoelectron spectrum (XPS). It counts from the Fermi level. For a shift from a gas, the clean face's work function is added. A shift is this line less the other, so that a positive one is a higher binding energy. Its initial-state part is the change in the depth of the shell's Kohn–Sham level without a hole, and its final-state part is the rest, which is negative where the hole is better screened. Satellites, multiplets and vibrations are left out.", "method": "Plane-wave PAW DFT in VASP 6.6.1, in r²SCAN, RPBE and PBEsol, all on that one structure, with a cutoff of 450 eV, real-space projectors, Gaussian smearing of 0.15 eV, a Γ-centred 3×3 mesh, and the Coulomb kernel cut off across the vacuum. The PAW files are Mo_sv, Si_GW, C, H and O. Each energy is the difference of two self-consistent total energies, with and without the hole (ΔSCF). The hole is spherical and has no spin, and the rest of the core is frozen. The runs have no spin. The electron goes to the Fermi level. Our own classical correction, for a charge and its mirror image with the calculated dipole, takes out the repulsion of the hole's periodic images. Charges are Bader's, from critic2, and count the hole's own. They're only a rough guide to a shift, since a hole makes its atom's basin swell, and the border between two atoms of one element moves easily. So a species' gain of Bader electrons overstates what the hole draws from the slab, most of all where its atom is bonded to the surface. A bond here is a distance within about 0.4 Å of the sum of two covalent radii.", "scale": "The calculation gives only differences, so each functional is made to match one measured line of each element, which no shift depends on: Si 2p3/2 at 107.1 eV in SiH4 gas (our estimate from the 107.3 eV that Ozaki et al., 2016 give for Si 2p, which we take for the doublet's centre); O 1s at 539.9 eV in H2O gas (as given by Ozaki et al., 2016); C 1s at 290.84 eV in CH4 gas (as given by Wang and Chong, 2025); Mo 3d5/2 at 227.9 eV from the Fermi level in molybdenum (as given by the X-Ray Data Booklet).", "known_errors": "Our lab check was on faces of metals, clean and with atoms or small molecules. r²SCAN missed 19 measured shifts of the substrate's own top atoms by 0.07 eV on average, or 20% of their mean size (RPBE by 0.06 eV and PBEsol by 0.06 eV), and by 0.1 at most, and had the right sign in 15 of the 15 of 0.2 eV or more. It missed 34 binding energies by 0.20 eV on average, or 0.05% (RPBE by 0.26 eV and PBEsol by 0.27 eV), and by 0.7 at most. In a change of those from one species or surface to another it missed by 0.29 eV, or 23% of the changes' mean size. That met our own marks. It had no case like this one, with such a species on this sort of substrate, so these values' errors may be larger. On the molecules by which we chose the PAW files, r²SCAN's shifts differed on average from those of all-electron PySCF, whose whole core relaxes, by 0.18 eV for Si (7%; 6 molecules; 0.11 eV in the final-state part alone), 0.03 eV for O (2%; 8 molecules; 0.05 eV in the final-state part alone), 0.05 eV for C (1%; 10 molecules; 0.03 eV in the final-state part alone) and 0.17 eV for Mo (3%; 4 molecules; 0.04 eV in the final-state part alone). In tests on Al, Cu or Ru, a line moved by 0.02 eV on average and 0.07 at most with the holes twice as far apart, at the same coverage (6 holes, in PBEsol); by 0.01 eV on average and 0.02 at most with a finer k-mesh (6 holes, in PBEsol); by 0.04 eV on average and 0.14 at most with a cutoff of 600 eV and exact projectors (6 holes, in r²SCAN). At the top of a tall species the holes' distance moved one by 0.11 eV. No thicker slab of a metal was tested. No shift of a surface species from a free molecule was checked against measurements, and such a one also has the error of the face's vacuum level. The lines are for this coverage, and include the field of the species in the other cells. In three PBEsol tests outside metals, a quarter of the coverage moved a line by 0.14 to 0.37 eV, or 14 to 27% of the species' change to the vacuum level. A line also depends on its structure: bonds 0.02 Å shorter moved one molecule's Hf 4f by 0.22 eV.", "substrate": {"about": "Its own lines are of a hole in a supercell of 64 atoms of the bulk crystal, at the slab's calculated lattice. The scales' crystals have lattices of their own, so even a pure metal's line can differ a little from the one that sets its scale.", "binding_energy_eV": {"Mo 3d5/2": {"r²SCAN": 227.9, "RPBE": 227.9, "PBEsol": 227.9}}, "clean_face's_work_function_eV": {"r²SCAN": 4.63, "RPBE": 4.45, "PBEsol": 4.74}, "work_function_with_the_species_in_r²SCAN_eV": 3.65}, "lines": [{"line": "Si 2p3/2", "atom": "Si1", "which_is": "Si in SiMe3(OH), bonded to O and 3 C", "atoms_like_it_with_itself": 1, "bond_lengths_ang": {"O": [1.71], "C": [1.85, 1.85, 1.86]}, "height_over_the_clean_face's_outermost_heavy_atom_ang": 3.8, "doubt": "With a hole in every cell the work function is under 2 eV, so the species probably draws too many electrons. In one such test, putting the holes twice as far apart cut those by 30%, and the line by 0.11 eV.", "binding_energy_eV": {"r²SCAN": 101.63, "RPBE": 101.59, "PBEsol": 101.49}, "shifts": [{"from": "free SiMe3(OH)'s Si bonded to O and 3 C", "eV": {"r²SCAN": -0.21, "RPBE": -0.35, "PBEsol": -0.23}, "initial-state_part_in_r²SCAN_eV": 1.59, "final-state_part_in_r²SCAN_eV": -1.8}], "in_r²SCAN": {"bader_charge_without_and_with_the_hole_e": [2.89, 2.17], "species'_gain_of_bader_electrons_with_the_hole": 0.37, "correction_for_the_hole's_images_already_included_eV": -0.13}}, {"line": "O 1s", "atom": "O2", "which_is": "O in SiMe3(OH), bonded to H and Si, and to Mo of the surface", "atoms_like_it_with_itself": 1, "bond_lengths_ang": {"H": [0.97], "Si": [1.71], "surface Mo": [2.23]}, "height_over_the_clean_face's_outermost_heavy_atom_ang": 2.3, "binding_energy_eV": {"r²SCAN": 532.78, "RPBE": 532.71, "PBEsol": 532.74}, "shifts": [{"from": "free SiMe3(OH)'s O bonded to H and Si", "eV": {"r²SCAN": -0.72, "RPBE": -0.88, "PBEsol": -0.66}, "initial-state_part_in_r²SCAN_eV": 2.39, "final-state_part_in_r²SCAN_eV": -3.11}], "in_r²SCAN": {"bader_charge_without_and_with_the_hole_e": [-1.49, -1.06], "species'_gain_of_bader_electrons_with_the_hole": 0.47, "correction_for_the_hole's_images_already_included_eV": -0.02}}, {"line": "C 1s", "atom": "C3", "which_is": "C in SiMe3(OH), bonded to 3 H and Si", "atoms_like_it_with_itself": 3, "bond_lengths_ang": {"H": [1.09, 1.09, 1.1], "Si": [1.85]}, "height_over_the_clean_face's_outermost_heavy_atom_ang": 3.7, "binding_energy_eV": {"r²SCAN": 284.38, "RPBE": 284.44, "PBEsol": 284.34}, "shifts": [{"from": "free SiMe3(OH)'s C bonded to 3 H and Si", "eV": {"r²SCAN": -0.85, "RPBE": -0.95, "PBEsol": -0.83}, "initial-state_part_in_r²SCAN_eV": 1.15, "final-state_part_in_r²SCAN_eV": -2.0}], "in_r²SCAN": {"bader_charge_without_and_with_the_hole_e": [-0.78, -1.46], "species'_gain_of_bader_electrons_with_the_hole": 0.32, "range_of_the_like_atoms'_initial-state_shifts_from_this_one_eV": [-0.01, 0.21], "correction_for_the_hole's_images_already_included_eV": -0.11}}, {"line": "Mo 3d5/2", "atom": "Mo4", "which_is": "surface Mo bonded to 10 Mo, and to O of the species", "atoms_like_it_with_itself": 1, "bond_lengths_ang": {"Mo": "2.73 to 3.18", "species O": [2.23]}, "height_over_the_clean_face's_outermost_heavy_atom_ang": 0.1, "binding_energy_eV": {"r²SCAN": 227.93, "RPBE": 227.89, "PBEsol": 227.9}, "shifts": [{"from": "the substrate's own line", "eV": {"r²SCAN": 0.03, "RPBE": -0.01, "PBEsol": 0.01}, "initial-state_part_in_r²SCAN_eV": 0.18, "final-state_part_in_r²SCAN_eV": -0.15}], "in_r²SCAN": {"bader_charge_without_and_with_the_hole_e": [0.2, -0.23], "correction_for_the_hole's_images_already_included_eV": 0.0}}], "agreement_of_the_functionals": {"shifts_whose_sign_they_agree_on": 3, "shifts_whose_sign_they_disagree_on": 0, "other_shifts_within_0.1_eV_of_zero_in_one_or_more": 1, "their_mean_span": "0.13 eV, or 29% of the shifts' mean size"}, "clean_face's_top_atoms'_binding_energies_in_r²SCAN_eV": ["Mo bonded to 10 Mo, 0.0 Å deep: 227.71", "Mo bonded to 14 Mo, 2.1 Å deep: 228.03"], "structure": {"about": "In Å, with z along the outward normal. The atoms with lines are numbered, and the rest of the species and the slab's nearest atoms follow.", "cell_ang": [[10.891, 0.0, 0.0], [-3.63, 10.268, 0.0], [0.0, 0.0, 23.0]], "atoms": ["Si1 0.00 0.00 0.00", "O2 -0.63 -0.71 -1.42", "C3 1.85 -0.15 -0.07", "Mo4 -0.53 -0.55 -3.64", "C -0.58 1.76 0.04", "H -0.26 2.25 0.96", "H -1.66 1.82 -0.03", "H -0.16 2.33 -0.80", "H 2.16 -1.19 -0.20", "H 2.30 0.23 0.85", "H 2.26 0.43 -0.90", "C -0.73 -1.01 1.38", "H -0.40 -0.64 2.35", "H -1.82 -0.97 1.37", "H -0.43 -2.06 1.30", "H -1.21 -1.47 -1.30", "Mo -1.43 2.03 -3.77", "Mo -1.43 -1.83 -5.88", "Mo 0.38 0.74 -5.89", "Mo 0.38 -3.14 -3.77", "Mo 2.21 -0.54 -3.76", "Mo -3.27 -0.56 -3.77", "Mo -2.33 0.73 -5.88", "Mo 1.28 -1.82 -5.88", "Mo 1.30 2.04 -3.76", "Mo -2.36 -3.14 -3.76"]}, "run_times": ["the ground state of a slab in VASP, in PBEsol and then RPBE and then r²SCAN (79 atoms): 3,221 s on 16 vCPUs (Intel Xeon).", "a core hole of a slab in VASP, in PBEsol and then RPBE and then r²SCAN, 4 runs (79 atoms): 2,294 to 4,491 s each on 16 vCPUs (AMD EPYC, Intel Xeon)."]}